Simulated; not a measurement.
{"property": "migration barrier of a dopant or an impurity", "host": "InP", "host_structure": "zinc-blende", "guest": "N", "defect": "interstitial N", "charge": 1, "unpaired_electrons": 2, "choice_of_charge": "A rough first look in r²SCAN tried the charges +3, +1, 0 and −1. This one was taken as the lowest of those over part of the gap. It needn't be the stable one at a given Fermi level.", "definition": "The highest point of the lowest path that was found on which the guest can travel without end in at least one direction, counted from the defect's lowest form (a form is a relaxed local minimum), at a fixed charge and spin. As for diffusion in equilibrium, the path needn't pass through that form, though a guest that starts there has to get out of it first. The guest may take a host atom's site while that atom stays beside it (within 3.3 Å for the lowest form, unless the path has a lower one, and about 4.7 Å on the way, or 0.3 Å more in the larger cell). It leaves out the energy to form the defect, and any trapping at others.", "method": "Plane-wave PAW DFT in our DFT code, on the host's r²SCAN lattice, with the supercell fixed and all atoms free. Forms were relaxed from many starts and joined by climbing-image elastic bands, in r²SCAN at 420 eV, in 64 sites with 2×2×2 k-points. The search then went on from its low forms and hops in 216 sites with one mean-value k-point. In all it took 167 relaxations and 121 bands in r²SCAN. r²SCAN's barrier is from single points on the deciding structures, at 520 eV with 2×2×2 k-points. HSE06's adds to each of those the change from r²SCAN to HSE06 in the 64-site cell, where both relaxed the forms and the bands. HSE06 had no search of its own. The number of unpaired electrons was held, and a path on which it changes could be lower. A charged cell has a uniform background, and no correction, which would nearly cancel in a barrier. There is no zero-point, thermal, spin–orbit or added dispersion term.", "known_errors": "Against measured barriers of interstitials, r²SCAN missed 13 in covalent semiconductors, mostly silicon, by 0.11 eV on average (at worst 0.75 too low); 5 of H, Li and He in TiO₂, SnO₂ and In₂O₃ by 0.42 eV on average (at worst 1.15 too low); and 10 loosely measured ones, most in nitrides, by 0.43 eV on average (at worst 1.15 too low). HSE06 did about as well. None was of a halogen or in HfO₂, ZrO₂ or Al₂O₃, and a measured barrier can include trapping or be along a harder direction. The search can miss a lower form or path. A second one, with other random starts and twice the effort, moved 3 of 97 barriers by over 0.1 eV. VASP, on the same structures, came within 0.02 eV of 18 r²SCAN barriers of closed-shell defects in hosts with a gap, on average, and 0.11 at worst.", "doubts": ["Some of these results are doubtful; see the notes after them."], "migration_barrier_eV": {"r2SCAN": 1.56, "HSE06": 1.66}, "r2SCAN_barrier_is_for_travel": "in all three dimensions", "directions": {"about": "These are r²SCAN's as relaxed, and those by extent count from form A. Directions and planes are in the conventional cell, and stand for their equivalents, which together may span more dimensions than one path does. All but the lowest had a lighter search, and so are upper bounds.", "r2SCAN_barriers_by_extent_of_travel_eV": {"in all three dimensions": 1.52}}, "path": {"about": "Structures and energies here are r²SCAN's as relaxed, before the final single points, and energies count from form A. A letter stands for all of a form's copies by symmetry, and a hop may be taken either way. Up to five of the lowest forms are listed, with those on the path. Other atoms than those named may lie well off their sites.", "forms": {"A": {"r2SCAN_energy_eV": 0.0, "is": "N 1.0 Å from a site of P. Nearest to the guest are 1 P at 1.61 Å."}, "B": {"r2SCAN_energy_eV": 0.09, "is": "N 1.0 Å from a site of P. Nearest to the guest are 1 P at 1.57 Å and 1 In at 2.09 Å."}, "C": {"r2SCAN_energy_eV": 1.31, "is": "N between the sites. Nearest to the guest are 2 P at 1.67 to 1.74 Å."}, "D": {"r2SCAN_energy_eV": 1.46, "is": "N between the sites. Nearest to the guest are 2 P at 1.70 to 1.71 Å."}, "E": {"r2SCAN_energy_eV": 2.74, "is": "N between the sites. Nearest to the guest are 4 In at 2.49 to 2.52 Å and 6 P at 3.00 to 3.04 Å."}}, "hops": [{"hop": 1, "between": ["A", "B"], "largest_moves": "N by 2.8 Å", "r2SCAN_energies_along_it_eV": [0.0, 0.02, 0.11, 0.17, 0.49, 1.39, 1.52, 1.31, 1.08, 0.32, 0.09], "is_the_highest": true, "its_moments_or_occupations_change_on_the_way": true}, {"hop": 2, "between": ["A", "A"], "largest_moves": "P by 0.4 Å", "r2SCAN_energies_along_it_eV": [0.0, 0.0, 0.0, 0.0, 0.0]}], "a_sequence_of_hops_that_repeats": [1, 1, 2], "at_the_highest_saddle": "Nearest to the guest are 2 P at 1.74 Å and 1 In at 2.12 Å."}, "other_spins_with_energies_over_this_lowest_form": [{"unpaired_electrons": 0, "is_a_closed_shell": true, "lowest_form_eV": {"r2SCAN": 0.07, "HSE06": 0.02}, "top_of_its_path_eV": {"r2SCAN": 1.08, "HSE06": 1.18}}], "r2SCAN_as_relaxed_by_sites_in_the_supercell_eV": {"64": 1.56, "216": 1.52, "64, for the larger cell's form and saddle": 1.56}, "structures": {"about": "The cells are the host's r²SCAN ones. The atoms are those within 4.5 Å of the guest, in Å from it, as r²SCAN relaxed them. The saddle needn't lie beside the lowest form.", "space_group": "F-43m (216)", "conventional_cell_ang": [[5.907, 0.0, 0.0], [0.0, 5.907, 0.0], [0.0, 0.0, 5.907]], "supercell_ang": [[0.0, -17.722, 0.0], [-17.722, 0.0, 0.0], [0.0, 0.0, -17.722]], "lowest_form": ["N 0.00 0.00 0.00", "P 0.16 0.14 -1.60", "In -1.46 -1.48 0.76", "In 1.49 1.47 0.81", "In -1.67 1.66 -2.70", "In 1.68 -1.70 -2.70", "P -2.99 0.03 2.07", "P -0.04 3.00 2.08", "P 0.05 -3.01 2.07", "P 3.02 -0.06 2.08", "In -1.50 1.49 3.55", "In 1.51 -1.51 3.55", "P 2.87 2.85 -0.91", "P -2.84 -2.86 -0.93", "P -2.96 2.95 -0.95", "P 2.97 -2.98 -0.95"], "highest_saddle": ["N 0.00 0.00 0.00", "P -1.22 -1.16 -0.46", "P 1.16 1.22 -0.46", "In 0.00 0.00 2.12", "In 0.03 -2.96 -1.88", "In 2.96 -0.02 -1.88", "In -2.99 0.06 -1.89", "In -0.06 2.99 -1.89", "P -1.63 1.64 2.91", "P 1.62 -1.62 2.93", "P 1.47 -1.47 -3.34", "P -1.53 1.53 -3.36", "In -2.81 -2.78 1.12", "In 2.78 2.81 1.12", "In 2.95 -2.94 1.14", "In -2.97 2.97 1.14"]}, "notes_on_the_results": {"doubts": ["If the spin changes on the way, to 0 unpaired electrons, the barrier in r²SCAN could be as low as 1.08 eV. The crossing between the spins wasn't calculated.", "If the spin changes on the way, to 0 unpaired electrons, the barrier in HSE06 could be as low as 1.18 eV. The crossing between the spins wasn't calculated."]}, "warnings_in_any_run_including_those_set_aside": {"cutoff_below_recommended": "The cutoff of 420 eV is below the recommended 500 eV.", "changed_spin": "The magnetic moment of an atom or the cell changed by 0.2 Bohr magnetons between two SCF runs.", "lost_moment": "An atom or the cell lost its initial magnetic moment.", "neb_electronic_states": "The barrier may be based on energies from two different electronic states.", "neb_end_point": "The last end point has a residual force of 0.0605 eV/Å, so the barrier from this end point is underestimated."}, "run_times": ["a first look at one charge, with several r²SCAN relaxations side by side, in our DFT code (65 atoms): 787 s on 16 vCPUs (AMD EPYC).", "a stretch of the search, which is many r²SCAN relaxations and elastic bands, in our DFT code, 14 runs (65 atoms): 3,023 to 6,832 s each on 16 vCPUs (AMD EPYC, Intel Xeon).", "r²SCAN single point, in our DFT code, 6 runs (65 atoms): 26 to 65 s each on 16 vCPUs (AMD EPYC).", "a stretch of the search, which is many r²SCAN relaxations and elastic bands, in our DFT code, 5 runs (217 atoms): 1,781 to 8,965 s each on 32 vCPUs (AMD EPYC, Intel Xeon).", "r²SCAN single point, at the higher cutoff and on the finer mesh, in our DFT code, 4 runs (217 atoms): 487 to 589 s each on 32 vCPUs (AMD EPYC).", "relaxations in r²SCAN and then in HSE06, in our DFT code, 3 runs (65 atoms): 288 to 699 s each on 16 vCPUs (AMD EPYC).", "elastic bands in r²SCAN and then in HSE06, with their ends' relaxations, in our DFT code, 2 runs (65 atoms): 2,249 to 2,549 s each on 32 vCPUs (AMD EPYC).", "HSE06 single point, in our DFT code, 2 runs (65 atoms): 222 to 487 s each on 16 vCPUs (AMD EPYC).", "r²SCAN single point, at the higher cutoff and on the finer mesh, in our DFT code, 2 runs (217 atoms): 394 to 412 s each on 16 vCPUs (AMD EPYC).", "elastic bands in r²SCAN and then in HSE06, with their ends' relaxations, in our DFT code (65 atoms): 1,434 s on 16 vCPUs (AMD EPYC).", "r²SCAN single points that test a closed shell against spin-polarised states, in our DFT code (217 atoms): 508 s on 32 vCPUs (AMD EPYC).", "r²SCAN and HSE06 single points that test a closed shell against spin-polarised states, in our DFT code, 2 runs (65 atoms): 1,601 to 1,650 s each on 16 vCPUs (AMD EPYC)."]}